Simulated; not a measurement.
{"formula": "LaNiAuGe2", "space_group": "P4/nmm", "property": "Mössbauer parameters", "of": {"nucleus": "197Au"}, "method": {"name": "r²SCAN", "program": "dft", "known_error": "Those of linear gold(I) were 11 to 38% too small, and those of square-planar gold(III) up to 1.9 mm/s off, most of all where the measured one is near zero."}, "notes": ["Spin–orbit coupling is left out, which can move the gradients at and beside Au. In our tests it moved some heavy elements' by next to nothing, and Bi's in Bi₂Se₃ by over half."], "structure": {"origin_choice": 2, "cell": {"a": 4.325, "c": 10.013}, "sites": [["La", "2c", 0.25, 0.25, 0.2617], ["Ni", "2c", 0.25, 0.25, 0.6087], ["Au", "2a", 0.75, 0.25, 0], ["Ge", "2b", 0.75, 0.25, 0.5], ["Ge", "2c", 0.25, 0.25, 0.8432]], "relaxed_in": "r²SCAN", "starting_structure": "a guess, made by putting other elements into another crystal's structure, and relaxing or resizing it with learned potentials"}, "values": {"sites": {"Au": {"isomer_shift_mm_per_s": null, "quadrupole_splitting_mm_per_s": -1.12, "Vzz_1e21_V_per_m2": -10.5, "asymmetry": 0, "Vzz_axis": "along c"}}}, "ground_state": {"method": "r²SCAN", "program": "dft", "energy_above_hull_meV_per_atom": 0, "magnetic_order": "none"}, "notes_on_the_results": {"notes": ["The parameters are for atoms at rest. Velocities are for the γ ray of 77.3 keV. The splitting has the sign of eQVzz, for the ground level's tabulated quadrupole moment Q of +547 mb (Stone, IAEA, INDC(NDS)-0833, 2021).", "At Au the isomer shift comes out as +2.03 mm/s.", "By Löwdin's projections in the DFT code, Au's d orbitals hold 9.60 electrons, and dxy + dx²−y² − (dxz + dyz)/2 − dz² is +0.05, with z along the axis of Vzz. These counts move charge from anions to cations, so they compare only between sites with like neighbours, and to about 0.03 electron. A positive imbalance makes Vzz more positive, but uneven p orbitals, which aren't counted, often outweigh it.", "The isomer shift is against a source in Pt, from the density at the nucleus by a straight line that is fitted to the measured shifts of 12 sites. It misses those by nearly a fifth of their range, so the shift isn't given as a value."]}, "run_times": {"this_property": ["r²SCAN single point with electric field gradients (10 atoms, 2,250 k-points): 3.2 min on 4 vCPUs (Intel Xeon).", "r²SCAN single point with electric field gradients on a coarser k-mesh as a check (10 atoms, 968 k-points): 59 s on 4 vCPUs (Intel Xeon).", "r²SCAN single point (10 atoms, 486 k-points): 29 s on 4 vCPUs (AMD EPYC).", "Together these used 19 vCPU-minutes."]}}